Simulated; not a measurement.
{"formula": "Hf2Ni4GaAl", "space_group": "P-3m1", "property": "optical response and colour of a metal", "method": {"name": "r²SCAN", "program": "dft", "known_error": "In our tests on 21 metals, its reflectance near 633 nm missed the measured one by 4 percentage points in the median, but by 19 to 28 in copper, TiN and AuAl₂, and in an earlier test by 38 in VN."}, "notes": ["The spectrum is that of independent particles, without local fields or spin–orbit coupling. The free electrons' damping isn't calculated, but taken as 0.1 eV. The transitions between bands are smeared by 0.1 eV, and their lifetimes, which would smooth peaks and dips, are left out.", "A reflectance is a flat surface's at normal incidence, and the colour is that of its mirror reflection in daylight. They and ε are means over polarisations. The film is free-standing and has that mean ε, and the sunlight is AM1.5G. The sphere is far smaller than the wavelength, and a value for a range is a mean over photon energy. The dip is the lowest clear local minimum from 390 to 750 nm, and its place is only rough.", "The lowest plasmon is taken as the first energy at which ε₁ rises through zero with an ε₂ under 2, or under 5 if that zero is sharp. The strongest peak of energy loss can lie far higher. Over 8 eV ε₁ often grazes zero, so the plasmon can be many eV wide, and another zero could have counted. Its energy hasn't been tested against measurement."], "structure": {"cell": {"a": 4.043, "c": 8.003}, "sites": [["Hf", "2d", "1/3", "2/3", 0.2497], ["Ni", "2d", "1/3", "2/3", 0.5842], ["Ni", "2d", "1/3", "2/3", 0.9145], ["Ga", "1a", 0, 0, 0], ["Al", "1b", 0, 0, 0.5]], "relaxed_in": "r²SCAN", "starting_structure": "a calculated one from the Open Quantum Materials Database"}, "values": {"unscreened_plasma_energy_of_free_electrons_eV": 4.49, "least_unscreened_plasma_energy_over_polarisations_eV": 3.46, "polarisation_of_plasmon_and_onset": "across c", "lowest_plasmon_eV": 15.59, "interband_onset_eV": null, "reflectance_percent": {"450 nm": 44, "550 nm": 42, "633 nm": 39, "650 nm": 41}, "permittivity_at_633_nm": {"ε1": 3.8, "ε2": 11}, "dip_in_reflectance": {"wavelength_nm": 620, "reflectance_percent": 39}, "interband_ε2": {"0.5 eV": 21, "0.75 eV": 27, "1 eV": 27, "1.25 eV": 20, "1.5 eV": 17, "2 eV": 11, "3 eV": 16, "5 eV": 9.4}, "colour_CIELAB": {"L*": 71, "a*": -1, "b*": -3, "C*": 3}, "sunlight_absorbed_by_an_opaque_piece_percent": 48, "daylight_through_a_10_nm_film_percent": 33, "width_of_hyperbolic_range_eV": 0.0, "absorption_of_a_small_sphere_in_water_um2_per_um3": {"400 to 700 nm": 14, "700 to 1350 nm": 7.3}, "mean_interband_ε2_from_800_to_2500_nm": 23}, "ground_state": {"method": "r²SCAN", "program": "dft", "energy_above_hull_meV_per_atom": 0, "magnetic_order": "none"}, "notes_on_the_results": {"notes": ["The free electrons' plasma energy is 4.49 eV (4.9 across c and 3.5 along c). The plasmon is given for light polarised across c, where the crystal conducts best. That polarisation's ε₁ first rises through zero at 1.77 eV, but with an ε₂ of 12 that is too damped to count as a plasmon. The lowest zero that is sharp, or has little loss, is the plasmon at 15.59 eV.", "Up to 8 eV, the mean ε₂ of the transitions between bands has local peaks of 34 at 0.9 eV and 17 at 3.9 eV. For light polarised across c, the ε₂ of the transitions between bands is already over 1 at 0.3 eV, the lowest energy that is looked at, so no onset is given. A clear window, in which it stays under 1 just above the plasmon, is looked for only where the plasmon lies under 5 eV.", "At 633 nm, depending on the polarisation, it reflects 38% across c and 43% along c, a contrast of 5 points.", "Between 0.5 and 5 eV, a small sphere of it in water absorbs with its most prominent peak at 1.88 eV, where its cross-section for each volume is 14 μm² per μm³ and ε is 1.7 + 11i for the polarisation that absorbs most. By 5 eV that cross-section has risen further, to 48. The sphere's plasmon needs ε₁ near −3.5 and a small ε₂.", "From 0.62 eV to 1.76 eV, ε₁ is negative for one polarisation and positive for another, and that is the widest of several such stretches. But to count as hyperbolic it has to be larger in size than ε₂ in both, and no such range is 0.05 eV wide. Within that stretch it comes nearest at 1.08 eV, where ε is −20 + 25i across c and 15 + 21i along c."]}, "run_times": {"this_property": ["r²SCAN single point with independent-particle optics (8 atoms, 576 k-points, 137 bands, k·p interpolation between the k-points): 1.9 min on 4 vCPUs (AMD EPYC)."]}}